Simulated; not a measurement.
{"fragment": "CH2CC(O)CCHCHC", "formula": "C7H4O", "face": "Ir(111)", "about": "Part of a network of reactions for the thermal atomic layer deposition of Ir on itself. The slab was cut from the crystal at rev-vdW-DF2's lattice (a = 3.859 Å), and is 11.1 Å thick, with its lowest 67% of atoms held. In rev-vdW-DF2's tests of this slab with Cl, CO and an adatom, a finer k-mesh than the energies' moved an energy of adsorption by up to 0.02 eV (1.0%), a wider cell (where the site was the same) by 0.05 eV (2.3%), and more held layers by 0.06 eV (2.9%), where the percentages are of those energies' mean size.", "method": "Plane-wave PAW DFT. rev-vdW-DF2 made the structures and vibrations, from starts that learned potentials proposed, and r²SCAN+rVV10, optB88-vdW and RPBE are single points on those structures. optB88-vdW is close kin to rev-vdW-DF2, so their agreement shows little, and RPBE has no dispersion, so it binds large fragments too weakly. A star marks what is adsorbed. Each fragment is alone in its cell on a clean face, where a film that grows is crowded and rough. Energies are electronic, with no zero-point energy unless they say so. The slab is Ir96, with its lowest 64 atoms held, in a cell of 1.03 nm² by 27.5 Å, with a dipole correction. Its k-mesh is 2×2 shifted for structures and 3×3 shifted for energies, which are extrapolated from a Gaussian smearing of 0.2 eV. Each energy had a search for lower electronic states. rev-vdW-DF2's also tested for a magnet, and the other methods have spin only where it found one. Free molecules and solids were relaxed in rev-vdW-DF2 too, in cells and meshes of their own, and each method has one cutoff for them and the slab. Atoms count as bonded within 1.22 times the sum of their covalent radii plus 0.1 Å, and hollows of different stacking aren't told apart. Wavenumbers are with the slab held still, so by the reduced mass the stretch of a bond to one of its atoms is too low, by up to about half where that atom is much the lighter.", "search": "The learned potential PET-MAD relaxed 112 starts, which were made by docking it at random sites. It then tried 96 changes to the lowest. Another learned potential relaxed 144 more starts. DFT relaxed 5 of the proposed structures.", "known_errors": ["Against 9 binding energies of H, O and small molecules on Ru, Rh and Ir, derived from measurements, the mean absolute error was 0.33 eV (29% of the mean size) in rev-vdW-DF2, 0.49 (43%) in r²SCAN+rVV10, 0.33 (29%) in optB88-vdW and 0.29 (25%) in RPBE. In rev-vdW-DF2, all of them were too strong. RPBE's error is mostly that of NH₃ and two alkanes, which it binds too weakly or not at all. In rev-vdW-DF2, 7 differences between them of over 0.2 eV (0.61 on average) were 25% off, and 100% had the right sign. So rev-vdW-DF2 missed our pass mark (0.2 eV and 25%, with differences under 50% off and 85% right in sign). Trends between faces are barely tested. No measured case had a halogen, a precursor or a large ligand, or was on Mo or a compound.", "A random 75 early fragments were searched again, about three times as hard and from another seed. In rev-vdW-DF2 that found a state over 0.1 eV lower (3% of a mean formation energy) in 6 of them, by at most 0.8 eV. The larger ones among them had had about 50 to 65 starts on PET-MAD, where later ones have 112."], "first_starts_that_became_something_else_on_PET-MAD": {"cyclo[C(CH2)C(O)CCHCHC]*": 6, "cyclo[C(CH2)C(CHCHC)C(O)]*": 3, "cyclo[C(CCH2)(O)CCHCHC]*": 1, "CH2CCCCHCHC* + O*": 1, "others": 1}, "formation_energy_eV": {"reaction": "7 CH4(g) + H2O(g) → CH2CC(O)CCHCHC* + 13 H2(g)", "rev-vdW-DF2": 7.35, "r²SCAN+rVV10": 8.16, "optB88-vdW": 7.42, "RPBE": 9.89, "range": "2.54 eV, 31% of their mean size (0.81 eV without RPBE)", "signs": "agree"}, "in_rev-vdW-DF2": {"bonded": "C to 3 Ir; C to 1 Ir (×3); C to 2 Ir", "bonds_to_the_slab_Å": {"C1–Ir(s)": [1.98, 2.04, 2.08], "C2–Ir(s)": [2.32], "C6–Ir(s)": [2.0], "C9–Ir(s)": [2.1, 2.11], "C10–Ir(s)": [2.14]}, "own_bonds_Å": {"C1–C2": 1.44, "C2–C4": 1.46, "C4–C6": 1.37, "C6–C7": 1.51, "C7–O8": 1.22, "C7–C9": 1.51, "C9–C10": 1.49}, "bader_charge_e": -0.76, "bader_charges_e": {"C1": -0.38, "C2": -0.05, "C4": 0.01, "C6": -0.17, "C7": 0.98, "O8": -1.05, "C9": -0.24, "C10": -0.09}, "work_function_eV": {"clean": 5.75, "with_it": 5.68}, "d_band_centre_of_the_bonded_atoms_when_clean_eV": -2.13, "largest_move_of_a_slab_atom_Å": 0.12, "wavenumbers_cm-1": "59 150 181 205 270 308 330 343 376 391 442 501 503 523 648 678 697 753 814 880 894 964 1004 1009 1029 1138 1171 1235 1306 1385 1455 1626 2941 3000 3029 3041", "poses_and_their_eV_above_it_on_the_structures_mesh": [["C to 3 Ir; C to 1 Ir (×3); C to 2 Ir", 0.0], ["C to 3 Ir; C to 1 Ir (×3); C to 2 Ir (×2)", 0.02], ["C to 3 Ir; C to 1 Ir (×3); C to 2 Ir", 0.04], ["C to 3 Ir; C to 1 Ir (×2); C to 2 Ir", 0.06], ["C to 3 Ir (×3); C to 1 Ir (×4)", 0.08]], "structure_Å": "C1 0.00 0.00 1.28; C2 -0.82 -0.64 2.27; H3 -1.43 0.02 2.89; C4 -0.63 -1.99 2.78; H5 -0.88 -2.15 3.84; C6 -0.26 -3.08 2.04; C7 -0.14 -4.45 2.65; O8 -0.09 -4.64 3.86; C9 -0.10 -5.61 1.68; C10 -0.08 -7.03 2.10; H11 0.82 -7.34 2.64; H12 -0.99 -7.36 2.63; Ir(s) -1.52 -0.71 0.05; Ir(s) -0.08 1.68 0.12; Ir(s) 1.37 -0.74 0.05; Ir(s) -0.08 -3.05 0.04; Ir(s) -1.45 -5.42 0.08; Ir(s) 1.27 -5.41 0.09; Ir(s) -0.08 -7.82 0.11"}, "run_times": ["a search for a fragment's poses with the learned potential PET-MAD (108 atoms): 1,099 s on 16 vCPUs (AMD EPYC).", "relaxations with a learned potential, and not DFT (108 atoms): 32 s on one shared H100.", "rev-vdW-DF2 relaxation of a slab, 6 runs (96 to 108 atoms): 58 to 271 s each on 16 vCPUs (AMD EPYC).", "rev-vdW-DF2 single point on a slab, with a search for lower electronic states, 4 runs (96 to 108 atoms): 30 to 653 s each on 16 vCPUs (AMD EPYC).", "r²SCAN+rVV10 single point on a slab, with a search for lower electronic states, 2 runs (96 to 108 atoms): 206 to 397 s each on 16 vCPUs (AMD EPYC).", "optB88-vdW single point on a slab, with a search for lower electronic states, 2 runs (96 to 108 atoms): 52 to 134 s each on 16 vCPUs (AMD EPYC).", "RPBE single point on a slab, with a search for lower electronic states, 2 runs (96 to 108 atoms): 39 to 94 s each on 16 vCPUs (AMD EPYC).", "rev-vdW-DF2 force constants of an adsorbate by finite differences in the DFT code, 2 runs (108 atoms): 1,047 to 1,099 s each on 16 vCPUs (AMD EPYC)."]}